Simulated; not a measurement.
{"material": "amorphous As₃₁Ge₁₆Se₅₃", "nominal_atomic_percent": {"As": 31.0, "Ge": 16.0, "Se": 53.0}, "how_its_cells_were_made": "A learned potential (a NEP) cooled 6 melts of about 100 atoms (starting temperature 1200 K) at 0.7 K/ps, under 0.3 GPa, and another, PET-MAD, annealed them. VASP, in r²SCAN+rVV10 without spin, then relaxed each glass's atoms and volume at 0 K. The melts were cooled under a load, which was chosen to bring six trial glasses near their measured densities. So fast a quench leaves more disorder than a real glass has, and the composition may really crystallise or unmix.", "cell": "Number 4 of 6. One cell's values scatter about the glass's.", "atoms_in_the_cell": {"As": 32, "Ge": 16, "Se": 54}, "structure": {"method": "A learned potential's quench, last relaxed in r²SCAN+rVV10 by our DFT code.", "cubic_cell_side_angstrom": 14.501, "positions_angstrom": {"As": [[1.62, 9.5, 12.81], [4.64, 4.41, 7.3], [12.36, 5.18, 5.16], [11.48, 14.13, 11.41], [1.93, 8.64, 9.77], [12.6, 2.52, 12.06], [12.1, 4.78, 11.22], [6.23, 11.53, 14.38], [8.14, 11.71, 12.79], [13.38, 1.68, 9.74], [1.43, 5.97, 7.15], [7.82, 9.88, 7.49], [5.81, 3.55, 9.35], [2.29, 12.86, 5.38], [7.88, 0.99, 8.35], [10.61, 2.35, 3.69], [10.46, 7.18, 3.04], [2.2, 12.18, 10.5], [5.64, 2.57, 5.88], [13.2, 0.36, 4.85], [5.96, 13.25, 4.92], [4.48, 12.33, 6.76], [4.52, 12.03, 12.58], [14.42, 13.28, 3.55], [4.25, 8.57, 1.25], [12.15, 6.62, 7.23], [8.99, 2.73, 0.26], [13.99, 13.84, 11.64], [14.27, 11.67, 10.45], [1.29, 10.6, 5.67], [11.26, 8.85, 6.52], [9.91, 9.07, 8.65]], "Ge": [[2.58, 2.81, 3.35], [8.09, 12.96, 6.08], [11.7, 8.09, 12.26], [3.44, 5.09, 0.39], [1.93, 8.33, 0.45], [0.99, 13.61, 7.36], [6.95, 6.9, 8.77], [14.03, 2.08, 3.29], [9.72, 5.78, 13.18], [1.57, 3.86, 11.94], [6.38, 0.29, 13.6], [9.12, 10.03, 3.81], [11.63, 11.58, 13.28], [5.5, 11.04, 4.09], [0.48, 4.78, 9.1], [2.27, 9.82, 3.54]], "Se": [[3.14, 7.23, 8.25], [14.3, 7.72, 6.91], [6.21, 6.1, 6.64], [2.61, 11.44, 13.92], [8.68, 5.1, 0.67], [0.07, 1.22, 6.81], [9.91, 11.95, 4.87], [0.41, 5.87, 11.27], [4.17, 14.41, 12.8], [13.76, 12.11, 8.18], [5.17, 6.68, 0.13], [2.92, 10.61, 8.82], [7.89, 13.95, 11.96], [12.69, 9.53, 13.85], [3.7, 3.71, 12.95], [4.31, 4.05, 2.36], [8.5, 2.09, 2.54], [11.0, 11.77, 10.99], [10.66, 9.43, 2.14], [1.39, 1.31, 1.95], [5.55, 0.87, 7.6], [9.65, 4.17, 11.49], [6.71, 2.61, 13.94], [9.05, 0.64, 6.27], [9.33, 6.75, 8.81], [7.04, 9.72, 2.82], [1.92, 3.0, 9.73], [13.68, 11.26, 4.67], [6.53, 13.53, 1.1], [13.37, 13.12, 13.84], [12.17, 2.95, 1.97], [8.1, 12.12, 8.32], [1.27, 6.01, 0.46], [12.65, 8.16, 10.21], [12.82, 3.78, 8.58], [0.13, 2.6, 13.31], [6.03, 5.62, 10.52], [0.52, 9.53, 1.94], [8.02, 3.38, 8.3], [0.7, 3.98, 4.19], [9.7, 12.07, 0.09], [9.29, 8.02, 12.58], [11.29, 0.57, 9.2], [3.72, 11.52, 2.6], [9.38, 7.99, 5.25], [12.13, 5.95, 13.52], [6.37, 9.13, 9.25], [3.59, 7.81, 3.46], [3.39, 8.34, 11.69], [12.72, 6.96, 3.55], [4.68, 9.99, 6.03], [3.6, 1.52, 5.09], [10.09, 4.51, 4.82], [2.39, 14.15, 9.22]]}}, "density": {"method": "The volume that VASP's r²SCAN+rVV10 gave after the learned potential's quench.", "known_error": "It was about 4% under the measured density in 32 chalcogenide glasses and films.", "g_per_cm3": 4.26}, "thermal_conductivity": {"method": "Calculated by the harmonic theory of Allen and Feldman, in r²SCAN+rVV10 without spin, by our plane-wave PAW DFT code. That relaxed the cell's atoms again at its volume, to 0.003 eV/Å, and found its force constants by perturbation theory, at 300 eV and Γ. They were interpolated to 4×4×4 wavevectors. The long-ranged forces of the Born charges are left out in this cell, where the filled and empty levels at that k-point, which may be a defect's, lie within 0.5 eV, and the levels there are smeared by 0.05 eV. A mode's diffusivity sums its couplings to the others by the heat flux, and we gave that sum's delta function a Gaussian's standard deviation of 0.41 meV, which is four spacings of the lower half of the modes. The modes have Bose–Einstein statistics, and the structure is frozen at every temperature. Anharmonicity, the long free paths of sound waves, any electrons' heat and a film's interfaces are left out.", "known_error": "It usually reads low, and it failed its check on changes. For about 35 chalcogenide glasses and films at room temperature, it gave a median of about 0.75 of the measured value, and 0.6 to 1.15 for eight in ten. Most bulk selenides read about 0.7, as did Ge₂Sb₂Te₅, the best-measured film, while one laboratory's films and two Te-rich glasses mostly read high. It followed the changes among bulk Ge–Ga–Se glasses, but among like tellurides it did worse than assuming none. Other temperatures are unchecked, and many such glasses soften or crystallise below 600 K.", "at_300_k_w_per_m_k": 0.135, "along_x_y_and_z_at_300_k_w_per_m_k": [0.124, 0.162, 0.119], "by_temperature_w_per_m_k": {"100 K": 0.122, "150 K": 0.129, "200 K": 0.133, "250 K": 0.134, "300 K": 0.135, "400 K": 0.136, "500 K": 0.137, "600 K": 0.137}}, "run_times": ["r²SCAN+rVV10 relaxation, perturbation theory and Allen–Feldman sums in our DFT code (102 atoms): 856 s on 16 vCPUs (AMD EPYC)."]}